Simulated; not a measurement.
{"formula": "MoNi4Cu2", "space_group": "Cmmm", "property": "magnetic ground state among collinear orders", "method": {"name": "r²SCAN", "program": "dft", "known_error": "On metals of V to Ni other than oxides and halides in our tests, it told rightly whether a magnet has a net moment or is an antiferromagnet in 82 of 96, made strong magnets' net moments 14% too large on average, and gave moments to 13 of 22 that have no magnetic order. Its competing phases and elements may have used any of our builds. Put on one zero, their energies agreed within 0.13 meV per atom in nine of ten, but about one magnetic run in fifty ended in another state."}, "notes": ["The moments are spins alone, and a site's is that within a sphere whose radius is about 0.4 of its atom's shortest bond.", "A label such as Ni2 counts that element's sites, in the structure's order.", "Moments that are too large can reverse the polarisation's sign, as they do in iron.", "In our tests r²SCAN made most magnetic metals' net moments too large, a few by over half. A weak moment can be several times too large, and even a large one may not be real."], "caution": "Some of these results are doubtful; see the notes after them.", "values": {"magnetic_order": "ferromagnetic", "kind_of_order_is_decided_in_this_method": false, "net_moment_μB_per_formula_unit": 0.3, "magnetisation_T": 0.043, "site_moments_μB": {"Ni2": 0.14}, "spin_polarisation_at_fermi_level_percent": -11, "list_of_orders": [{"order": "parallel spins", "energy_meV_per_magnetic_atom": 0}, {"order": "no moments", "energy_meV_per_magnetic_atom": 1.8}]}, "structure": {"cell": {"a": 3.792, "b": 17.008, "c": 2.498}, "sites": [["Mo", "2a", 0, 0, 0], ["Ni", "4i", 0, 0.1468, 0], ["Ni", "4j", 0, 0.4274, 0.5], ["Cu", "4j", 0, 0.2891, 0.5]], "relaxed_in": "r²SCAN", "starting_structure": "a calculated one from the Alexandria database"}, "ground_state": {"method": "r²SCAN", "program": "dft", "energy_above_hull_meV_per_atom": 102}, "notes_on_the_results": {"notes": ["By their coarse meshes of k-points, the list's energies can be several meV off.", "The polarisation is averaged over about 0.1 eV, and is negative since it favours the minority spin.", "The magnetic order is undecided, since the lowest states are too close to rank with confidence. The values are for one of them. DFT often gives a metal weak moments that the real one lacks, so this one's may not be real.", "No state is clearly lower than this one, of those found from nine collinear starts. The list's distances and energies, per magnetic atom, are from rougher runs with fewer k-points, on the structure relaxed from parallel spins. With the two compared states relaxed and with the full k-points, the best other state lies 0.7 meV per magnetic atom higher. One rougher run, whose opposed spins are slight within the atomic spheres, ended 0.3 meV per magnetic atom above parallel spins, and isn't counted among the other states. The atoms that count as magnetic here are half of the Ni."]}}